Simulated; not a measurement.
{"formula": "Ta2V3Si", "space_group": "P6_3/mmc", "property": "phonon-limited electrical resistivity", "method": {"name": "Harmonic phonons and their coupling to the electrons by linear response in PBEsol, with spin–orbit coupling, and then the Boltzmann equation, whose result our own script scales to the converged plasma energy", "program": "dft", "known_error": "In our tests on 16 heavy metals it gave 0.6 to 1.3 times the measured resistivities, and typically 0.85 times."}, "notes": ["The mesh of phonons stands for a supercell 15 Å wide. The electrons' smearing of 0.4 eV, with which the phonons were calculated, can hide a weak charge-density wave. For the sums over the Fermi surface, the phonons and their coupling were interpolated onto a much denser mesh.", "The resistivity that is given without an axis is the inverse of the conductivity's mean over directions, the mean free path is a mean too, and the plasma energy a root mean square.", "Spin fluctuations are left out, and if they are strong here they would add to the resistivity.", "In our tests on 19 superconductors, which were without spin–orbit coupling, λ in PBEsol missed the value inferred from experiment by a factor of 1.4 on average.", "It's in PBEsol since we don't run r²SCAN's linear response with spin–orbit coupling."], "caution": "Some of these results are doubtful; see the notes after them.", "structure": {"cell": {"a": 4.915, "c": 8.349}, "sites": [["Ta", "4f", "1/3", "2/3", 0.0616], ["V", "6h", 0.8292, 0.6584, 0.25], ["Si", "2a", 0, 0, 0]], "relaxed_in": "r²SCAN", "starting_structure": "a calculated one from the Materials Project"}, "values": {"resistivity_300K_microohm_cm": 67, "resistivity_by_axis_300K_microohm_cm": {"a": 78, "c": 52}, "resistivity_rise_300K_percent_per_K": 0.38, "resistivity_77K_microohm_cm": 8.7, "resistivity_of_8nm_wire_along_best_of_three_axes_300K_microohm_cm": 61, "current_weighted_mean_free_path_300K_nm": 2.1, "drude_lifetime_300K_fs": 6.3, "electronic_thermal_conductivity_by_wiedemann_franz_300K_W_per_m_K": 11, "plasma_energy_eV": 3.4, "plasma_energy_by_axis_eV": {"a": 3.2, "c": 3.9}, "root_mean_square_fermi_speed_1e6_m_per_s": 0.27, "states_of_both_spins_at_fermi_level_per_eV_per_atom": 0.88, "electron_phonon_coupling_lambda": 0.77, "transport_electron_phonon_coupling": 0.74, "phonon_energy_below_which_half_of_the_transport_coupling_lies_meV": 23, "phonon_energy_below_which_half_of_the_resistivity_at_77K_lies_meV": 15}, "ground_state": {"method": "r²SCAN", "program": "dft", "energy_above_hull_meV_per_atom": 36, "magnetic_order": "none"}, "notes_on_the_results": {"notes": ["The values aren't for the structure given, but for the one to which it relaxes again in PBEsol without spin–orbit coupling, where its volume is 2.0% smaller.", "In μΩ cm, the resistivity is 1207 times the transport coupling, λ_tr, over the square of the plasma energy in eV, times 0.93 for how fully 300 K excites the phonons, and times 0.93 for the rest: the current favours the states that scatter least, and the bands change within kT of the Fermi level. The rise with temperature and the value at 77 K are by Ziman's formula, which at 77 K lay 10 to 80% above the full Boltzmann equation in our tests.", "The mean free path is so short that a real crystal's resistivity would begin to saturate, below the value given. The wire is a square one along c, the best of three directions at right angles, whose walls scatter every electron diffusely. Wires in other directions may differ: in our two tests on cubic metals, they gave up to 7% more in NiAl, and about twice as much in ReO₃.", "The mean free path isn't scaled to the converged plasma energy, and its convergence with the mesh for the Fermi surface wasn't checked. With an eighth of the points on the mesh for the Fermi surface, the resistivity comes out within 1%, and the wire's differs by 1%. The density of states on the mesh for the Fermi surface is 4% above the converged one, so λ is probably about as much too high. The figure that is given for the states at the Fermi level is the converged one, and not the mesh's. The phonons' own mesh wasn't refined. At q = (0.5, 0, 0) and q = (0.5, 0, 0.5) in the reciprocal axes of the cell that is given, where a distortion would double the primitive cell, the phonons are merely interpolated, so an instability there could be missed."]}, "run_times": {"this_property": ["PBEsol single point, 2 runs (12 atoms): 6 s (75 k-points) and 17 s (600 k-points) on 4 vCPUs (AMD EPYC).", "PBEsol relaxation (12 atoms, 320 k-points, 7 steps): 17 s on 4 vCPUs (AMD EPYC).", "PBEsol+SOC DFPT electron–phonon coupling with its ground state, Boltzmann resistivity and Eliashberg equations (12 atoms, 144 k-points, 18-point q-mesh, 3,888-point fine k- and q-mesh): 41 min on 60 vCPUs (Intel Xeon).", "Together these used 41 vCPU-hours."]}}